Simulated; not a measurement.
{"formula": "Y3Mn2Ge7", "space_group": "Cmmm", "property": "relaxed structure and formation energy", "method": {"name": "r²SCAN", "program": "dft", "known_error": "On magnetic metals in our tests, it missed measured formation enthalpies by 0.08 eV per atom and volumes by 2% on average. Its competing phases and elements may have used any of our builds. Put on one zero, their energies agreed within 0.13 meV per atom in nine of ten, but about one magnetic run in fifty ended in another state."}, "notes": ["A learned potential took the relaxation's first steps, and DFT finished it. No distortion of lower symmetry was looked for, except any that an order of spins or orbitals brings, so the crystal may be unstable against one.", "The hull is built from a list of measured and predicted phases of these elements, in the same method. Most of those were relaxed by a learned potential and then loosely by DFT, which in a few left the potential's cell as it was.", "In our tests the cohesive energies of 22 transition metals missed by 0.4 eV per atom on average, and a compound carries its elements' errors in proportion.", "The states at the Fermi level are averaged over about 0.1 eV.", "A label such as Y1 counts that element's sites, in the structure's order.", "The formation energy is relative to hcp Y (ferromagnetic in r²SCAN, unlike the real metal; the moments lower that metal by about 40 meV per Y atom), antiferromagnetic δ-Mn (lower in r²SCAN than its usual form) and diamond Ge.", "Our list of phases has no other structure of this formula, so none was compared.", "A non-collinear magnetic order, of which none was calculated, may be lower.", "r²SCAN can give a metal moments that are too large, or that the real one lacks, and can choose the wrong order."], "caution": "Some of these results are doubtful; see the notes after them.", "values": {"formation_energy_eV_per_atom": -0.482, "energy_above_hull_meV_per_atom": 111, "cohesive_energy_eV_per_atom": 4.31, "band_gap_eV": 0.0, "states_at_fermi_level_per_eV_per_atom": 0.43, "unenhanced_sommerfeld_coefficient_mJ_per_K2_per_mol_of_atoms": 1.02, "density_g_per_cm3": 6.35, "volume_Å3_per_atom": 19.28, "magnetic_order": "antiferromagnetic", "kind_of_order_is_decided_in_this_method": true, "net_moment_μB_per_formula_unit": 0.0, "dimensions_of_bonding": 3, "is_polar": false, "nearest_neighbours_Å": {"Mn–Ge": 2.35, "Y–Ge": 3.02}, "neighbours": {"Y1": "12 Ge (4 at 3.02, 4 at 3.08 and 4 at 3.09 Å) and 2 Mn at 3.21 Å", "Y2": "10 Ge at 3.16 to 3.26 Å and 4 Mn at 3.36 Å", "Mn": "5 Ge (2 at 2.35, 2 at 2.36 and 1 at 2.38 Å) and 5 Y (1 at 3.21 and 4 at 3.36 Å)", "Ge1": "4 Y at 3.02 Å and 8 Ge (4 at 3.08 and 4 at 3.09 Å) [cuboctahedron]", "Ge2": "1 Mn at 2.38 Å, 2 Ge at 2.60 Å and 6 Y (4 at 3.16 and 2 at 3.21 Å)", "Ge3 and Ge4": "2 Mn at 2.35 to 2.36 Å (130 to 131° apart), 6 Ge at 3.02 to 3.09 Å and 4 Y at 3.08 to 3.26 Å"}, "shortest_distances_of_other_pairs_Å": {"Y–Y": 3.94}, "lowest_mixture_of_other_formulas": [{"formula": "Y3MnGe6", "space_group": "Cmcm", "share_of_atoms": 0.667, "formation_energy_eV_per_atom": -0.669, "structure_is_from": "our own calculations"}, {"formula": "YMn2Ge2", "space_group": "I4/mmm", "share_of_atoms": 0.25, "formation_energy_eV_per_atom": -0.588, "structure_is_from": "the Materials Project"}, {"formula": "Ge", "share_of_atoms": 0.083}], "energy_above_that_mixture_meV_per_atom": 111}, "structure": {"cell": {"a": 4.267, "b": 25.332, "c": 4.28}, "sites": [["Y", "2a", 0, 0, 0], ["Y", "4j", 0, 0.3154, 0.5], ["Mn", "4i", 0, 0.1268, 0], ["Ge", "2c", 0.5, 0, 0.5], ["Ge", "4i", 0, 0.2208, 0], ["Ge", "4i", 0, 0.4119, 0], ["Ge", "4j", 0, 0.0874, 0.5]], "relaxed_in": "r²SCAN", "before_relaxation": {"source": "a calculated one from the Alexandria database", "space_group": "Cmmm", "cell": {"a": 4.297, "b": 24.982, "c": 4.265}, "sites": [["Y", "2a", 0, 0, 0], ["Y", "4j", 0, 0.315, 0.5], ["Mn", "4i", 0, 0.1252, 0], ["Ge", "2c", 0.5, 0, 0.5], ["Ge", "4i", 0, 0.2186, 0], ["Ge", "4i", 0, 0.409, 0], ["Ge", "4j", 0, 0.0898, 0.5]]}}, "notes_on_the_results": {"notes": ["In its magnetic order, a distortion strains the crystal by up to 0.5% and shifts atoms by up to 0.03 Å, which is averaged out in the structure that is given."]}, "run_times": {"relaxation_and_ground_state": ["The learned potential PET-OMat, first guess at the structure, which DFT may not use (12 atoms): 10 s on 4 vCPUs (Intel Xeon).", "r²SCAN single point, 7 runs (12 atoms): from 13 s (42 k-points, spin-polarised) to 54 s (144 k-points, spin-polarised, light settings) on 4 vCPUs (Intel Xeon), summing to 4.3 min.", "r²SCAN single point, 22 runs (spin-polarised): from 9 s (12 atoms, 196 k-points, light settings) to 58 s (24 atoms, 192 k-points) on 16 vCPUs (AMD EPYC), summing to 7.5 min.", "r²SCAN relaxation, 3 runs (spin-polarised): from 33 s (12 atoms, 384 k-points, 5 steps) to 87 s (24 atoms, 96 k-points, 7 steps) on 16 vCPUs, summing to 2.6 min.", "r²SCAN single point with band energies (24 atoms, 192 k-points, bands at 152 k-points, spin-polarised): 1.9 min on 16 vCPUs (AMD EPYC).", "Together these used 3.5 vCPU-hours."]}}